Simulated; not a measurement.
{"formula": "HfPt", "space_group": "Cmcm", "property": "phonon spectrum", "method": {"name": "harmonic phonons by finite displacements in r²SCAN", "program": "The DFT code for the forces and phonopy 4.13 for the interpolation, with our own scripts for the force constants and sums", "known_error": "In our tests on crystals that r²SCAN makes metals without moments, the entropy at 298 K was typically 2% from the measured one and at worst 13% too low (13 crystals), the highest optical frequency at Γ, without any longitudinal shift, typically 4% and at worst 14% (14), and the zone's boundary wasn't tested."}, "notes": ["The force constants are from frozen waves at 6 distinct wavevectors, on a superlattice that is at least 6 Å across. The softest waves were calculated again with more k-points.", "The electrons are smeared by 0.15 eV, which weakens any anomaly that comes from the Fermi surface.", "On a superlattice under 10 Å across the displacements may be off by 5% or more, since it has few of the long waves on which they rest.", "The sums over the modes are given whether or not the crystal survives to each temperature, and leave out anharmonicity, thermal expansion and the electrons' part.", "The k-points can move a metal's low modes far: in our tests a denser mesh raised one by half in one metal, and made a large imaginary one real in another.", "An instability that the Fermi surface causes between the calculated wavevectors could be missed, as could a weak one to a uniform strain.", "The Debye temperature is that of a Debye spectrum with the same mean frequency, and can lie far from the usual one, which rests on the sound waves.", "The dispersion's lines are in the reciprocal axes of the conventional cell, and run from Γ up to the wave that doubles the primitive cell. A point with * is interpolated, which is least sure for the lowest branches, and can make a real mode imaginary. On a superlattice under 10 Å across, a low mode with * can be off by half or more, as one was in our test of HfVGe.", "Wavevectors q are in the reciprocal axes of the conventional cell. After ≡ comes the shortest equivalent one.", "The values leave out spin–orbit coupling."], "structure": {"cell": {"a": 3.381, "b": 10.321, "c": 4.277}, "sites": [["Hf", "4c", 0, 0.1421, 0.25], ["Pt", "4c", 0, 0.4074, 0.25]], "relaxed_in": "r²SCAN", "starting_structure": "a calculated one from the Materials Project"}, "values": {"has_imaginary_modes": false, "highest_frequency_cm-1": 165, "optical_frequencies_at_gamma_cm-1": [90, 103, 108, 121, 125, 127, 130, 149, 157], "frequencies_at_zone_boundary_cm-1": {"q = (1/2, 1/2, 1/2)": [18, 18, 87, 87, 111, 111, 129, 129, 143, 143, 156, 156], "q = (1, 0, 0) ≡ (0, 1, 0)": [41, 58, 68, 72, 115, 117, 117, 124, 129, 140, 156, 158], "q = (1/2, 1/2, 0)": [69, 90, 94, 109, 112, 114, 122, 134, 138, 140, 158, 164], "q = (0, 0, 1/2)": [87, 87, 92, 92, 118, 118, 119, 119, 133, 133, 159, 159], "q = (1, 0, 1/2) ≡ (0, 1, 1/2)": [90, 90, 96, 96, 98, 98, 106, 106, 153, 153, 159, 159]}, "dispersion_cm-1": {"(ζ, 0, 0)": {"ζ = 0": [0, 0, 0, 90, 103, 108, 121, 125, 127, 130, 149, 157], "ζ = 1/4*": [39, 57, 73, 104, 112, 112, 118, 123, 136, 142, 150, 155], "ζ = 1/2*": [79, 81, 93, 109, 114, 115, 121, 128, 138, 144, 157, 165], "ζ = 3/4*": [74, 82, 83, 92, 114, 121, 122, 124, 138, 139, 151, 154], "ζ = 1": [41, 58, 68, 72, 115, 117, 117, 124, 129, 140, 156, 158]}, "(0, ζ, 0)": {"ζ = 0": [0, 0, 0, 90, 103, 108, 121, 125, 127, 130, 149, 157], "ζ = 1/4*": [8, 19, 36, 87, 100, 109, 122, 126, 130, 132, 148, 157], "ζ = 1/2*": [19, 38, 68, 79, 94, 111, 127, 128, 128, 141, 145, 158], "ζ = 3/4*": [32, 55, 67, 84, 96, 113, 125, 128, 130, 139, 152, 158], "ζ = 1": [41, 58, 68, 72, 115, 117, 117, 124, 129, 140, 156, 158]}, "(0, 0, ζ)": {"ζ = 0": [0, 0, 0, 90, 103, 108, 121, 125, 127, 130, 149, 157], "ζ = 1/8*": [23, 29, 41, 93, 105, 108, 124, 125, 127, 130, 150, 157], "ζ = 1/4*": [46, 55, 78, 101, 107, 110, 117, 128, 128, 136, 154, 156], "ζ = 3/8*": [68, 77, 102, 104, 108, 111, 114, 125, 127, 143, 155, 159], "ζ = 1/2": [87, 87, 92, 92, 118, 118, 119, 119, 133, 133, 159, 159]}}, "density_of_states": {"bin_width_cm-1": 10, "percent_of_modes": [0, 0, 1, 1, 2, 3, 4, 4, 7, 8, 9, 13, 12, 9, 10, 14, 2]}, "mean_frequency_cm-1": 113, "mean_frequency_by_element_cm-1": {"Hf": 118, "Pt": 109}, "debye_temperature_of_the_mean_frequency_K": 218, "widest_gap_cm-1": 0, "zero_point_energy_meV_per_atom": 21.1, "vibrational_free_energy_meV_per_atom": {"50 K": 20, "100 K": 14, "200 K": -12, "298 K": -50, "600 K": -210, "1000 K": -482}, "vibrational_entropy_J_per_K_mol_atoms": {"50 K": 5.7, "100 K": 16.8, "200 K": 32.1, "298 K": 41.7, "600 K": 58.9, "1000 K": 71.5}, "isochoric_heat_capacity_J_per_K_mol_atoms": {"50 K": 11.4, "100 K": 19.9, "200 K": 23.5, "298 K": 24.3, "600 K": 24.8, "1000 K": 24.9}, "isochoric_specific_heat_at_298_K_J_per_g_K": 0.13, "mean_on_site_force_constant_N_per_m": {"Hf": 156, "Pt": 150}, "rms_displacement_along_one_axis_at_298_K_Å": {"Hf": 0.069, "Pt": 0.072}, "rms_displacement_along_one_axis_at_0_K_Å": {"Hf": 0.03, "Pt": 0.03}, "rms_displacement_by_axis_at_298_K_Å": {"Hf": {"a": 0.064, "b": 0.066, "c": 0.076}, "Pt": {"a": 0.088, "b": 0.065, "c": 0.062}}}, "ground_state": {"method": "r²SCAN", "program": "dft", "energy_above_hull_meV_per_atom": 0, "magnetic_order": "none"}, "notes_on_the_results": {"notes": ["The zone's boundary is listed only where a wave doubles the cell. The softest mode there has 58% of its kinetic energy on Pt and 42% on Hf. Pt moves furthest.", "The spectrum has no gap wider than 6 cm⁻¹."]}, "run_times": {"this_property": ["r²SCAN single point (4 atoms, 1,920 k-points): 53 s on 4 vCPUs (Intel Xeon).", "r²SCAN single point, 24 runs: from 24 s (4 atoms, 1,920 k-points) to 3.5 min (8 atoms, 2,240 k-points) on 16 vCPUs, summing to 30 min.", "phonopy, phonon spectrum and thermal properties from given force constants (4 atoms): 1 s on 4 vCPUs (AMD EPYC).", "phonopy, phonon density of states from given force constants (4 atoms): 1 s on 4 vCPUs (AMD EPYC).", "phonopy, phonon dispersion from given force constants (4 atoms): 1 s on 4 vCPUs (AMD EPYC).", "Together these used 8.2 vCPU-hours."]}}